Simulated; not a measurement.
{"what": "Modifying a surface, as before an etch: added O, on 4H-SiC(0001), with one H on each top Si atom", "coverage": "24 O atoms in the cell, which is 24.4 per nm², or 2 for each (1×1) cell of the unreconstructed face", "series": "The coverage changes, through 1, 2, 6, 12 and 24 in the cell.", "method": "Plane-wave PAW DFT in our DFT code, with a smooth cutoff centred on 570 eV, a Γ-centred 3×3 mesh, a dipole correction, and Gaussian smearing of 0.02 eV, extrapolated to zero. Slabs and gases were relaxed in r²SCAN+rVV10. RPBE, rev-vdW-DF2 and HSE06 are single points on the r²SCAN+rVV10 structures and lattice, and of those only rev-vdW-DF2 has dispersion. The cell keeps the untreated lattice, so a modified layer can be strained. Energies have no zero-point, thermal or spin–orbit terms, and none is a barrier. Each slab's energy had a search for lower electronic states, spin-polarised ones included (a lighter one in HSE06). Each gas is the lowest of a few shapes, in each functional's own lowest spin, which needn't be the measured ground state.", "starting_surface": "C₄₈H₂₄Si₄₈, over 98.3 Å². The slab was cut from the bulk crystal, with 4 bilayers and an H-capped back. The lowest bilayer and its H are held. It ends on a hexagonally stacked bilayer, which is one of this polytype's two sorts of terrace.", "search": "Basin hopping with short anneals, on the learned potentials PET-MAD-XS and PET-MAD-S (1.6), which have no spin, tried 24,393 structures, with the added atoms on the surface, in its bonds and beneath it. From the lowest, 200 more were tried on another learned potential. The surface's own atoms could move, but none was added or lost. A structure didn't count if a molecule had come off, if two like added atoms had bonded, if one lay among the held atoms, or if it stood over 6 Å above the starting top. DFT calculated 20 of them and relaxed 2, with PET-MAD-S choosing the optimiser's steps. DFT ranked them without spin, apart from the few that had a search for lower states, and then tried 2 of the others again with spin. The lowest in this cell needn't be the real surface's form, nor one that it can reach.", "known_errors": "This kind's check against measurements passed for structures, and missed for energies and levels. In r²SCAN+rVV10, 25 bond lengths of adatoms on metals, Si and Ge were off by a mean 1.3% (0.03 Å), and the commonest site was right in all 30 layers, though for I on Ni(100) the lowest structure was a rebuilt one, and not the measured overlayer. It overbound H, O, Cl and I on metals by a mean 12% of the bond to the free atom (0.41 eV in 14 cases, against a mark of 8%), and by 28% in the four with a halogen. On those 14, rev-vdW-DF2 erred by 12% and RPBE by 5%. They take the lowest calculated coverage, which can be below the measured one. In r²SCAN+rVV10, eight changes of a work function, ionisation energy or electron affinity were off by a mean 38% (0.51 eV, against a mark of 25%), and 11 of 12 measured signs were right. The largest error was 87% (2.6 eV), for O on diamond, where the search found a rebuilt layer that the real surface needn't have. No binding energy was checked on a semiconductor. Against nine measured enthalpies of reactions among main-group gases, the bare electronic energies were off by a mean 2% (0.16 eV) in r²SCAN+rVV10, 8% in RPBE, 5% in rev-vdW-DF2 and 2% in HSE06. Against four of tungsten's fluorides, which also lack spin–orbit coupling, r²SCAN+rVV10 overbound by a mean 7% (0.9 eV). Removal energies haven't been checked against measurements, and aren't etch rates. They can jump by several eV between coverages, with how well the hole heals. Of about 1,600 whose remaining atoms another calculation also reached, a fifth were over 10% lower with the rest in its lowest known form. RPBE's removal energies can be far below the others'. In one test each on Si, TiN and HfO₂, relaxing the slabs in RPBE at its own volume raised them by 1, 5 and 19% (up to 0.65 eV), which closed under a fifth of that difference. A second search, twice as hard and from another seed, ended over 0.05 eV a cell above or below the first in 3 of 78 plain overlayers, and in 33 of 76 rebuilt layers. Those 33 differed by a median 3% of the mean reaction energy (0.04 eV), and four by over 10%. On the same structures and one k-point, VASP differed from our DFT code by a mean 0.7% in both 173 reaction energies (0.01 eV) and 100 removal energies (0.03 eV). Lower structures can still have been missed. A rebuilt layer's shift of levels depends on the structure that its search ended in, which all the methods share. In 76 such layers a second search moved it by a mean 22% (0.24 eV) in r²SCAN+rVV10, and by up to 2 eV, with a change of sign. It moved 78 plain overlayers' shifts by a mean 4%, and seven of those by 0.05 to 0.5 eV.", "lowest_structure_in_r²SCAN+rVV10": "Back bonds broken in the cell: 40. Added atoms that lie beneath a neighbour: 16. Atoms other than H, N, O, S and halogens that lie over 1.2 Å from the starting places that they best match: 8 C (up to 2.7 Å; 4 lifted by over 1.5 Å, and at most 2.1) and 8 Si (up to 4.1 Å; 8 lifted by over 1.5 Å, and at most 4.0). With so many moved, another matching of the atoms could give far fewer broken and new bonds. New bonds among the surface's own atoms: 8 C–C.", "reaction_energies_eV (negative is downhill)": [{"reaction": "1/2 O₂(g) → O(surface)", "mean_from_the_starting_surface": {"r²SCAN+rVV10": -3.75, "RPBE": -3.22, "rev-vdW-DF2": -3.58, "HSE06": -3.56}, "methods_on_its_sign": "they agree", "mean_from_12_to_24_in_the_cell": {"r²SCAN+rVV10": -3.0, "RPBE": -2.65, "rev-vdW-DF2": -2.92, "HSE06": -2.85}}, {"reaction": "O(g) → O(surface)", "mean_from_the_starting_surface": {"r²SCAN+rVV10": -6.59, "RPBE": -6.12, "rev-vdW-DF2": -6.66, "HSE06": -6.27}, "methods_on_its_sign": "they agree"}, {"reaction": "H₂O(g) → O(surface) + H₂(g)", "mean_from_the_starting_surface": {"r²SCAN+rVV10": -1.27, "RPBE": -0.86, "rev-vdW-DF2": -1.15, "HSE06": -0.94}, "methods_on_its_sign": "they agree"}], "taking_off_an_atom": {"about": "The energy to take one atom of the surface into the gas, alone or with ligands from within 5 Å. PET-MAD-S ranked up to 12 unlike atoms that have enough within that reach, mostly with only their own and the nearest others, and DFT relaxed what the easiest of those left behind. That had no further search, so each value is an upper bound on its reaction's energy in this cell. A lone atom was taken from a modified site. Bonds and moves are net changes, since a like atom can drop into the hole. Only these products were tried.", "from_this_surface": [{"leaves_as": "SiH(g)", "its_unpaired_electrons_in_r²SCAN+rVV10": 1, "energy_eV": {"r²SCAN+rVV10": 10.24, "RPBE": 8.77, "rev-vdW-DF2": 9.62, "HSE06": 9.72}, "methods_on_the_sign": "they agree", "bonds_cut": {"Si–H": 1, "Si–O": 3, "C–H": 1}, "net_bonds_gained_by_the_rest": {"O–H": 2, "C–O": 1, "C–H": -1}, "its_ligands": "It had 1 of its 1 ligand, but by the net change it left 1 of those behind, and took 1 from other atoms.", "atoms_tried": 2, "largest_move_of_the_rest_Å": 2.39}, {"leaves_as": "SiO(g)", "its_unpaired_electrons_in_r²SCAN+rVV10": 0, "energy_eV": {"r²SCAN+rVV10": 9.04, "RPBE": 7.01, "rev-vdW-DF2": 7.96, "HSE06": 8.54}, "methods_on_the_sign": "they agree", "bonds_cut": {"Si–H": 1, "Si–O": 3}, "net_bonds_gained_by_the_rest": {"O–H": 1, "C–Si": 1}, "its_ligands": "It had 1 of its 1 ligand already.", "atoms_tried": 2, "largest_move_of_the_rest_Å": 2.25}], "from_the_starting_surface": [{"leaves_as": "SiH(g)", "its_unpaired_electrons_in_r²SCAN+rVV10": 1, "energy_eV": {"r²SCAN+rVV10": 8.94, "RPBE": 7.86, "rev-vdW-DF2": 8.6, "HSE06": 8.72}, "methods_on_the_sign": "they agree", "bonds_cut": {"C–Si": 3, "Si–H": 2}, "net_bonds_gained_by_the_rest": {"C–H": 1}, "its_ligands": "It had 1 of its 1 ligand, but by the net change it left 1 of those behind, and took 1 from other atoms.", "atoms_tried": 1, "largest_move_of_the_rest_Å": 1.93}], "gave_no_value": ["CO₂"]}, "the_modified_layer": {"about": "All in r²SCAN+rVV10, as means over each group. For the surface's own atoms, two numbers are the values before and after the modification. Bonds are judged by distance. A back bond joins two of the starting surface's atoms, other than H and terminal groups, and counts as broken once it's 25% longer or another atom has gone into it. ICOHP (more negative for a stronger covalent bond, and not a bond energy) and the bond order ICOBI come from our DFT code's own, still provisional projection, and compare only between bonds of the same elements. Bader's charges are left out where their basins are in doubt. Löwdin's depend on the projection, and show only trends.", "added_atoms": [{"atoms": "16 O, bonded to 2 Si, with at least one of those over 0.6 Å above it", "height_over_those_Å": 0.2, "Bader_charge_e": -1.68, "Löwdin_charge_e": -0.81, "O–Si": {"length_Å": 1.629, "ICOHP_eV": -8.92, "ICOBI": 0.76}}, {"atoms": "8 O, bonded to 2 Si", "height_over_those_Å": 0.07, "Bader_charge_e": -1.69, "Löwdin_charge_e": -0.83, "O–Si": {"length_Å": 1.623, "ICOHP_eV": -8.95, "ICOBI": 0.77}}], "lowest_and_highest_added_atom_over_the_starting_top_Å": [-2.4, 2.11], "mean_distance_to_the_nearest_like_added_atom_Å": {"O": 2.62}, "the_surface's_atoms": [{"atoms": "8 Si, bonded to 1 O of the added atoms", "rise_Å": -0.03, "Bader_charge_e": [2.89, 3.02], "change_of_Löwdin_charge_e": 0.23, "back_bonds_an_atom": {"before": 4.0, "kept": 3.0, "broken": 1.0}, "kept_back_bonds": {"to": "C", "length_Å": [1.885, 1.876], "ICOHP_eV": [-7.13, -7.25], "ICOBI": [0.825, 0.809]}}, {"atoms": "4 Si, bonded to 3 O of the added atoms", "rise_Å": -0.19, "Bader_charge_e": [2.87, 3.26], "change_of_Löwdin_charge_e": 0.75, "back_bonds_an_atom": {"before": 3.0, "kept": 1.0, "broken": 2.0}, "kept_back_bonds": {"to": "C", "length_Å": [1.879, 1.834], "ICOHP_eV": [-7.02, -7.19], "ICOBI": [0.842, 0.713]}}, {"atoms": "4 lifted Si, bonded to 3 O of the added atoms", "rise_Å": 4.0, "Bader_charge_e": [2.87, 3.25], "change_of_Löwdin_charge_e": 0.66, "back_bonds_an_atom": {"before": 3.0, "kept": 0.0, "broken": 3.0}}, {"atoms": "4 lifted Si, bonded to 4 O of the added atoms", "rise_Å": 2.98, "Bader_charge_e": [2.87, 3.38], "change_of_Löwdin_charge_e": 0.88, "back_bonds_an_atom": {"before": 3.0, "kept": 0.0, "broken": 3.0}}], "broken_back_bonds_in_the_cell": 40}, "levels_eV": {"about": "The edges are the highest filled and lowest empty levels on the mesh, from the vacuum over the top face. The whole slab's are often states of its untreated back, so the upper half's take only levels with a third or more of their weight above about the starting slab's middle, and can jump by 1 eV or more as a level crosses that share. They are a thin slab's, which may be surface states, and aren't the bulk's ionisation energy or electron affinity.", "edges": {"r²SCAN+rVV10": {"before": {"whole_slab": [-6.13, -3.29], "upper_half": [-6.39, -3.29]}, "after": {"whole_slab": [-5.73, -2.84], "upper_half": [-5.74, -2.84]}}, "HSE06": {"before": {"whole_slab": [-6.5, -3.08], "upper_half": [-6.76, -3.08]}, "after": {"whole_slab": [-6.12, -2.62], "upper_half": [-6.17, -2.62]}}}, "rise_of_the_vacuum_level_over_the_held_atoms'_potential": {"r²SCAN+rVV10": -0.41, "RPBE": -0.45, "rev-vdW-DF2": -0.43, "HSE06": -0.4}}, "other_structures": {"others_that_r²SCAN+rVV10_relaxed_to_within_0.01_to_0.2_eV_a_cell": 0}, "structure": {"about": "Relaxed in r²SCAN+rVV10, in Cartesian Å, and without its 60 deepest atoms.", "cell": [[10.652, 0.0, 0.0], [-5.326, 9.225, 0.0], [0.0, 0.0, 30.0]], "added": ["O 1.05 0.70 14.87", "O 6.38 0.70 14.87", "O -1.61 5.31 14.87", "O 3.72 5.31 14.87", "O 7.74 2.97 14.79", "O 5.08 7.59 14.79", "O 2.41 2.97 14.79", "O -0.25 7.59 14.79", "O 1.04 5.26 14.66", "O 6.36 5.26 14.66", "O 3.70 0.64 14.66", "O 9.03 0.64 14.66", "O -0.52 6.05 12.66", "O 4.81 6.06 12.66", "O 2.14 1.44 12.66", "O 7.47 1.44 12.66", "O 1.78 2.86 10.38", "O 7.10 2.86 10.38", "O -0.88 7.47 10.38", "O 4.44 7.47 10.38", "O 1.75 0.20 10.36", "O 4.41 4.81 10.36", "O 7.07 0.20 10.36", "O -0.91 4.81 10.36"], "others": ["H 2.25 4.54 16.74", "H 7.57 4.54 16.74", "H -0.42 9.15 16.74", "H 4.91 9.15 16.74", "Si 7.68 4.52 15.27", "Si 2.35 4.52 15.27", "Si 5.01 9.13 15.27", "Si -0.31 9.13 15.27", "Si -0.31 6.06 14.25", "Si 5.02 6.06 14.25", "Si 2.36 1.45 14.25", "Si 7.68 1.45 14.25", "H 0.04 2.52 13.63", "H 5.37 2.52 13.63", "H -2.62 7.11 13.63", "H 2.70 7.12 13.63", "H -3.40 8.55 12.75", "H 1.92 8.55 12.75", "H -0.76 3.94 12.74", "H 4.56 3.94 12.74", "C -3.08 7.52 12.74", "C 2.25 7.52 12.74", "C -0.42 2.91 12.74", "C 4.91 2.92 12.74", "C -0.63 2.23 11.65", "C 4.70 2.23 11.65", "C -3.29 6.85 11.65", "C 2.04 6.85 11.65", "Si 2.41 1.51 11.08", "Si 7.74 1.51 11.08", "Si -0.25 6.12 11.08", "Si 5.08 6.12 11.08", "C 4.19 1.61 10.63", "C 9.52 1.61 10.63", "C 1.53 6.22 10.63", "C 6.85 6.22 10.63", "Si 4.44 1.54 8.78", "Si -0.88 1.54 8.78", "Si 1.78 6.15 8.78", "Si -3.54 6.15 8.78", "Si 1.78 3.05 8.74", "Si -0.89 7.67 8.74", "Si 7.10 3.05 8.74", "Si 4.44 7.67 8.74", "Si 1.77 0.01 8.73", "Si 7.10 0.01 8.73", "Si -0.89 4.63 8.73", "Si 4.43 4.63 8.73", "C 2.66 4.60 8.16", "C 7.98 4.60 8.16", "C -0.01 9.22 8.16", "C 5.32 9.22 8.16", "C 0.00 3.08 8.15", "C 5.33 3.08 8.15", "C -2.66 7.70 8.15", "C 2.66 7.70 8.15", "C 2.67 1.54 8.09", "C 8.00 1.54 8.09", "C 0.01 6.15 8.09", "C 5.34 6.15 8.09"]}, "run_times": ["r²SCAN+rVV10 relaxation of the starting surface in our DFT code, with other functionals' single points (120 atoms): 1,669 s on 16 vCPUs (Intel Xeon).", "r²SCAN+rVV10 relaxations of a gas in our DFT code, with other functionals' single points, 6 runs (1 to 3 atoms): 29 to 800 s each on 8 vCPUs (AMD EPYC).", "r²SCAN+rVV10 relaxations with the treatment undone, in our DFT code (120 atoms): 89 s on 16 vCPUs (AMD EPYC).", "r²SCAN+rVV10 relaxations of the surfaces that products leave behind, in our DFT code, with other functionals' single points, 5 runs (118 to 142 atoms): 724 to 5,706 s each on 16 vCPUs (AMD EPYC, Intel Xeon, Intel Xeon 6975P-C).", "HSE06 single points in our DFT code, from r²SCAN+rVV10's states (120 atoms): 1,717 s on 32 vCPUs (Intel Xeon).", "HSE06 single points in our DFT code, from r²SCAN+rVV10's states, 3 runs (118 to 144 atoms): 40 to 96 s each on one H100.", "basin hopping on the learned potentials PET-MAD-XS and PET-MAD-S (1.6), 2 runs (144 atoms): 3,495 to 5,812 s each on 16 vCPUs (AMD EPYC).", "random changes to structures, with no calculation: 11 s on 4 vCPUs (AMD EPYC).", "relaxations with a learned potential, and not DFT (144 atoms): 34 s on one shared H100.", "r²SCAN+rVV10 relaxations of a coverage's candidates in our DFT code, with other functionals' single points, 2 runs (144 atoms): 1,337 to 2,294 s each on 16 vCPUs (AMD EPYC, Intel Xeon 6975P-C)."]}